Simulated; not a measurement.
{"material": "amorphous SiO₂/largely crystalline HfO₂ with an oxide layer of 75% Th and 25% Sr", "family": "dipole layers between amorphous silica and largely crystalline hafnia", "design": {"dopant": "Sr", "codopant": "Th", "share": 75}, "added_cations_1e14_per_cm2": {"Sr": 1.81, "Th": 5.44}, "method": "Learned potentials made this structure. NEP89 quenched the two films, and PET-MAD relaxed them, and then, with every mass set to 25 u, melted the middle of the stack at 5000 K, held it at 3200 K for 4.5 ps, cooled it to 1400 K in 9 ps and then to 100 K, and relaxed it. r²SCAN at 500 eV (PAW, Γ point, dipole correction) then relaxed it for up to 12 steps, towards 0.12 eV/Å. Atoms tagged 0 stayed where the potentials put them, and those tagged 2 moved as one body. The undoped stacks' and crystalline oxides' values were calculated beforehand in the DFT code, with the same PAW files. A threshold shift is the vacuum step of a blank, which is the same stack with a layer of HfO₂, less this stack's.", "check_against_measurements": "This method missed its check: for six elements, differences between mean shifts were 0.32 V off, where 0.25 was allowed and predicting no change gives 0.44. That supports a large change's direction, and not its size. The other quantities are unchecked. Measured with Sr alone, in other stacks: the most negative of five caps of unknown dose (Kirsch et al., Applied Physics Letters, 2008), whose shifts were 0.25 to 0.6 V in size (Sivasubramani et al., VLSI Symposium 2007). No measured shift was compared for Th.", "limits": "There is no silicon channel, gate metal or fixed charge, and the layer was put at the interface by hand. The potentials have no explicit long-range electrostatics. PET-MAD's energies favour large dipoles more than r²SCAN's do, so it probably exaggerates differences between layers. The slab's free faces can set its gap. The melt's height is fixed by an assumed volume for each oxide, which the added thickness mostly repeats.", "note": "This is one small glass. Its step scatters from glass to glass by 0.6 to 1.2 V, depending on the layer, so only the mean of many is a prediction. A state's shares are as the DFT code divides it among the atoms, and another division would give other shares.", "zero_of_the_shifts": "The blank only adds HfO₂ to HfO₂, which should shift nothing, yet its vacuum step lies 0.26 ± 0.05 V from that of the stack with no layer, for an unknown cause. So the zero of these shifts is unsure by about that much, and those from the blank were mostly more negative than the measured ones.", "threshold_shift_of_all_cells_V": {"mean": -0.555, "standard_error": 0.072, "cells": 128, "mean_from_the_stack_with_no_layer": -0.291}, "r2SCAN": {"vacuum_step_hafnia_less_silica_eV": -0.832, "slab_gap_eV": 4.273, "highest_filled_state_shares": {"Si": 0.0, "O": 0.96, "Hf": 0.04, "Th": 0.0, "Sr": 0.0}, "lowest_empty_state_shares": {"Si": 0.05, "O": 0.42, "Hf": 0.34, "Th": 0.19, "Sr": 0.01}, "threshold_shift_V": -0.416, "largest_force_left_eV_per_angstrom": 0.383, "dopants": {"Sr": {"effective_coordination_number": 5.17, "oxygen_bond_angstrom": 2.573, "share_of_its_oxygens_on_Si": 0.09, "share_of_its_oxygens_on_Hf": 0.82}, "Th": {"effective_coordination_number": 5.54, "oxygen_bond_angstrom": 2.319, "share_of_its_oxygens_on_Si": 0.41, "share_of_its_oxygens_on_Hf": 0.59}}, "Si_O_Si_bridges": 40, "oxygens_on_one_Si": 16, "O_O_bonds": 0}, "structure_from_the_learned_potentials": {"cell_angstrom": [10.5, 10.5, 30.0], "elements": "Si O O O O O O Si O Si O O Si O Si Si O O O O O O O Si O Si Si Si O Si O O Si O Si O O O Si Si O O O O O O Si Si O O O O O O Si Si O O O O O Si Si O O O O Si O Si O Si Hf O O Hf O O Hf Hf Hf O O Hf O O Hf O O O O O O Hf Hf O O Hf O O O O O O O O Hf O O Hf O O Hf Hf O O Hf O O O O O O Hf O Hf O O O Hf O O O Hf Hf Hf Hf O O O O O Hf Hf O Th O Th O Th Sr Th Sr O O Th O O O O O O O O Th O", "tags": "1110101010101110100110010101011000111110100101100001110011010011010000012111122211122211212122121112111211122212212212112221211112122121212122221111111111111111111111", "positions_angstrom": [[8.705, 1.478, 13.454], [3.858, 8.656, 13.634], [9.841, 2.229, 18.527], [4.388, 4.452, 6.36], [2.63, 7.465, 11.574], [7.135, 4.186, 6.293], [2.633, 2.496, 12.252], [8.097, 5.47, 6.669], [8.119, 2.089, 12.064], [2.338, 1.19, 6.104], [6.331, 1.492, 10.121], [5.652, 2.505, 7.738], [5.548, 7.243, 9.951], [7.04, 6.567, 10.144], [0.125, 5.386, 13.252], [0.326, 8.301, 8.73], [8.472, 8.657, 12.054], [5.387, 7.601, 8.338], [7.51, 8.94, 7.271], [10.274, 1.104, 13.35], [4.125, 5.694, 12.917], [2.685, 3.723, 8.072], [7.8, 0.941, 7.862], [1.569, 3.511, 11.411], [9.202, 10.196, 5.716], [6.902, 2.664, 11.218], [0.176, 9.542, 6.047], [3.395, 6.039, 11.511], [9.549, 5.746, 5.968], [5.139, 8.964, 12.68], [10.024, 6.465, 12.149], [5.148, 8.707, 6.076], [6.307, 1.23, 8.509], [0.181, 9.492, 7.661], [1.983, 8.872, 11.132], [9.671, 5.245, 14.557], [9.731, 8.011, 9.894], [4.424, 6.136, 10.274], [7.331, 5.158, 9.39], [5.132, 10.328, 6.332], [0.701, 3.802, 16.837], [1.743, 5.409, 6.132], [5.978, 4.854, 8.574], [2.393, 4.846, 11.057], [0.517, 6.892, 7.939], [3.578, 1.772, 9.584], [0.572, 2.284, 17.403], [0.481, 6.482, 6.365], [0.49, 7.967, 5.58], [2.345, 2.781, 5.647], [3.814, 0.568, 5.787], [5.319, 8.378, 11.114], [1.675, 8.766, 9.546], [1.579, 5.825, 13.808], [2.765, 4.144, 6.502], [6.256, 7.944, 7.007], [7.524, 3.938, 10.436], [8.873, 8.461, 14.663], [8.501, 5.274, 8.244], [5.486, 2.872, 12.026], [6.557, 0.323, 5.669], [7.849, 10.387, 6.6], [7.914, 9.036, 13.525], [0.569, 8.912, 11.97], [1.267, 0.123, 5.475], [1.196, 2.721, 10.016], [5.297, 0.058, 7.958], [2.272, 2.344, 8.818], [1.971, 1.234, 7.688], [5.749, 4.013, 7.184], [7.004, 6.656, 6.389], [9.804, 7.948, 11.532], [10.04, 2.202, 24.09], [7.244, 5.712, 18.985], [9.958, 3.844, 20.599], [0.7, 5.644, 20.388], [8.418, 2.433, 14.697], [3.642, 3.951, 24.516], [2.2, 7.45, 22.995], [4.791, 5.699, 24.083], [4.172, 1.356, 11.372], [9.764, 9.158, 18.72], [7.182, 7.414, 20.867], [10.038, 5.702, 24.098], [6.04, 5.7, 22.498], [6.082, 0.449, 24.464], [0.767, 2.154, 20.423], [4.738, 3.817, 20.147], [8.89, 7.453, 24.525], [4.853, 0.42, 19.831], [8.894, 0.458, 24.524], [1.923, 0.479, 20.911], [8.891, 3.95, 24.52], [4.789, 9.197, 24.088], [0.727, 9.24, 20.37], [0.79, 9.195, 22.513], [1.999, 5.812, 18.8], [8.499, 3.979, 19.231], [2.687, 10.274, 11.582], [0.833, 3.953, 24.463], [7.225, 0.465, 20.872], [3.605, 5.133, 15.985], [1.954, 3.917, 20.809], [3.318, 9.198, 22.701], [9.809, 5.59, 18.789], [2.0, 9.132, 18.823], [9.931, 5.475, 16.537], [8.569, 2.203, 22.701], [0.834, 0.452, 24.463], [7.455, 7.452, 22.991], [1.494, 9.262, 15.161], [3.642, 7.45, 24.515], [10.041, 9.201, 24.1], [5.776, 5.705, 20.333], [8.568, 9.204, 22.714], [3.314, 5.7, 22.699], [8.466, 0.36, 19.07], [0.797, 2.201, 22.507], [7.175, 3.967, 20.846], [7.821, 0.137, 13.737], [0.788, 5.705, 22.511], [3.321, 2.199, 22.706], [6.083, 3.957, 24.463], [5.824, 2.14, 20.365], [3.643, 0.448, 24.519], [5.9, 9.274, 20.446], [10.005, 7.434, 20.557], [1.834, 2.157, 18.531], [8.342, 0.37, 17.046], [7.456, 0.453, 22.997], [1.995, 7.427, 20.843], [8.567, 5.703, 22.71], [6.082, 7.446, 24.459], [8.54, 7.408, 19.191], [7.453, 3.953, 22.991], [3.158, 7.451, 18.924], [4.789, 2.2, 24.095], [5.206, 0.064, 12.443], [6.043, 2.206, 22.513], [0.72, 1.008, 16.434], [0.832, 7.452, 24.473], [6.043, 9.196, 22.506], [2.204, 3.95, 22.99], [2.205, 0.449, 22.992], [7.222, 9.138, 18.959], [3.379, 4.027, 18.157], [6.407, 8.437, 13.584], [1.787, 0.513, 13.869], [0.73, 7.005, 16.4], [7.073, 2.338, 16.395], [6.32, 6.055, 16.631], [2.725, 7.277, 15.131], [3.331, 0.292, 17.597], [7.284, 2.195, 18.916], [8.239, 4.166, 17.108], [10.018, 9.106, 16.4], [0.353, 3.959, 12.395], [4.681, 7.676, 20.267], [5.987, 3.928, 15.215], [9.97, 0.487, 20.434], [4.671, 5.858, 18.562], [3.261, 1.774, 14.869], [8.621, 7.138, 17.09], [3.741, 8.055, 17.064], [4.092, 3.825, 14.207], [4.831, 2.462, 17.503]]}, "structure_after_r2SCAN": {"cell_angstrom": [10.5, 10.5, 30.0], "elements": "Si O O O O O O Si O Si O O Si O Si Si O O O O O O O Si O Si Si Si O Si O O Si O Si O O O Si Si O O O O O O Si Si O O O O O O Si Si O O O O O Si Si O O O O Si O Si O Si Hf O O Hf O O Hf Hf Hf O O Hf O O Hf O O O O O O Hf Hf O O Hf O O O O O O O O Hf O O Hf O O Hf Hf O O Hf O O O O O O Hf O Hf O O O Hf O O O Hf Hf Hf Hf O O O O O Hf Hf O Th O Th O Th Sr Th Sr O O Th O O O O O O O O Th O", "tags": "1110101010101110100110010101011000111110100101100001110011010011010000012111122211122211212122121112111211122212212212112221211112122121212122221111111111111111111111", "positions_angstrom": [[8.9, 1.369, 13.291], [3.862, 8.701, 13.525], [10.109, 1.871, 18.208], [4.388, 4.452, 6.36], [2.675, 7.382, 11.515], [7.135, 4.186, 6.293], [2.612, 2.401, 12.237], [8.097, 5.47, 6.669], [8.15, 1.979, 11.974], [2.338, 1.19, 6.104], [6.33, 1.456, 10.11], [5.652, 2.505, 7.738], [5.566, 7.222, 9.942], [7.063, 6.56, 10.136], [0.036, 5.361, 13.047], [0.326, 8.301, 8.73], [8.461, 8.779, 11.923], [5.387, 7.601, 8.338], [7.51, 8.94, 7.271], [10.403, 0.886, 13.037], [4.134, 5.665, 12.962], [2.685, 3.723, 8.072], [7.8, 0.941, 7.862], [1.569, 3.435, 11.383], [9.202, 10.196, 5.716], [6.92, 2.61, 11.194], [0.176, 9.542, 6.047], [3.433, 5.955, 11.518], [9.549, 5.746, 5.968], [5.158, 8.986, 12.608], [9.859, 6.431, 11.98], [5.148, 8.707, 6.076], [6.307, 1.23, 8.509], [0.181, 9.492, 7.661], [2.01, 8.78, 11.086], [9.613, 5.139, 14.35], [9.683, 8.062, 9.827], [4.503, 6.071, 10.319], [7.336, 5.145, 9.392], [5.132, 10.328, 6.332], [0.899, 3.476, 16.49], [1.743, 5.409, 6.132], [5.978, 4.854, 8.574], [2.497, 4.713, 11.053], [0.517, 6.892, 7.939], [3.609, 1.796, 9.542], [0.786, 1.962, 17.048], [0.481, 6.482, 6.365], [0.49, 7.967, 5.58], [2.345, 2.781, 5.647], [3.814, 0.568, 5.787], [5.328, 8.398, 11.052], [1.7, 8.701, 9.508], [1.496, 5.823, 13.525], [2.765, 4.144, 6.502], [6.256, 7.944, 7.007], [7.509, 3.911, 10.432], [8.895, 8.266, 14.43], [8.501, 5.274, 8.244], [5.505, 2.821, 12.0], [6.557, 0.323, 5.669], [7.849, 10.387, 6.6], [7.925, 9.021, 13.431], [0.6, 8.798, 11.918], [1.267, 0.123, 5.475], [1.182, 2.664, 9.99], [5.297, 0.058, 7.958], [2.272, 2.344, 8.818], [1.971, 1.234, 7.688], [5.749, 4.013, 7.184], [7.004, 6.656, 6.389], [9.759, 7.96, 11.452], [10.28, 1.824, 23.731], [7.476, 5.353, 18.675], [10.206, 3.48, 20.291], [0.932, 5.283, 20.051], [8.782, 2.365, 14.526], [3.882, 3.573, 24.158], [2.44, 7.072, 22.636], [5.031, 5.321, 23.724], [4.151, 1.283, 11.305], [9.99, 8.789, 18.463], [7.426, 7.049, 20.543], [10.279, 5.323, 23.74], [6.28, 5.322, 22.139], [6.322, 0.071, 24.105], [1.003, 1.777, 20.068], [4.93, 3.528, 19.954], [9.131, 7.075, 24.166], [5.032, -0.044, 19.547], [9.134, 0.08, 24.166], [2.166, 0.113, 20.532], [9.132, 3.572, 24.161], [5.029, 8.819, 23.73], [0.967, 8.866, 20.032], [1.03, 8.817, 22.154], [2.229, 5.453, 18.464], [8.74, 3.618, 18.94], [2.745, 10.187, 11.477], [1.074, 3.575, 24.104], [7.425, 0.102, 20.498], [3.662, 4.827, 15.761], [2.212, 3.523, 20.386], [3.558, 8.82, 22.342], [10.037, 5.24, 18.489], [2.217, 8.749, 18.478], [10.13, 5.149, 16.287], [8.81, 1.825, 22.342], [1.074, 0.074, 24.104], [7.696, 7.074, 22.633], [1.585, 8.945, 14.943], [3.882, 7.072, 24.157], [10.281, 8.823, 23.741], [6.007, 5.327, 20.024], [8.809, 8.826, 22.355], [3.554, 5.322, 22.341], [8.699, -0.019, 18.811], [1.037, 1.822, 22.149], [7.394, 3.583, 20.486], [7.911, 0.12, 13.767], [1.028, 5.326, 22.152], [3.561, 1.821, 22.348], [6.323, 3.578, 24.105], [5.978, 1.777, 19.828], [3.883, 0.07, 24.161], [6.135, 8.889, 20.114], [10.245, 7.05, 20.265], [2.07, 1.758, 18.12], [8.58, 0.004, 16.765], [7.697, 0.075, 22.638], [2.242, 7.06, 20.491], [8.808, 5.325, 22.351], [6.322, 7.068, 24.1], [8.76, 7.036, 18.92], [7.694, 3.575, 22.632], [3.406, 7.081, 18.598], [5.029, 1.822, 23.737], [5.275, 0.086, 12.395], [6.283, 1.828, 22.154], [0.835, 0.741, 16.0], [1.073, 7.074, 24.114], [6.283, 8.818, 22.147], [2.444, 3.571, 22.632], [2.446, 0.071, 22.634], [7.459, 8.75, 18.62], [3.6, 3.654, 18.002], [6.414, 8.446, 13.511], [1.884, 0.308, 13.853], [0.931, 6.672, 16.18], [7.393, 1.93, 16.145], [6.564, 5.732, 16.354], [2.857, 7.0, 14.884], [3.662, -0.102, 17.435], [7.619, 1.819, 18.587], [8.476, 3.808, 16.841], [10.152, 8.715, 16.156], [0.278, 3.922, 12.22], [4.921, 7.289, 19.94], [6.082, 3.513, 15.19], [10.199, 0.13, 20.144], [4.898, 5.477, 18.238], [3.41, 1.606, 14.854], [8.825, 6.801, 16.812], [4.022, 7.738, 16.773], [4.233, 3.562, 14.069], [5.171, 1.996, 17.795]]}, "run_times": ["melt and quench of 2 cells with the learned potential PET-MAD, 64 runs (166 atoms): 2,112 to 5,669 s each on 4 vCPUs (AMD EPYC, Intel Xeon).", "r²SCAN relaxation, 128 runs (166 atoms): 172 to 1,540 s each on 16 vCPUs (AMD EPYC, Intel Xeon).", "HSE06 single point, 4 runs (166 atoms): 456 to 964 s each on 16 vCPUs (AMD EPYC, Intel Xeon)."]}